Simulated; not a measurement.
{"formula": "C8H20AlN3", "space_group": "P-1", "property": "electric field gradients and quadrupole couplings", "method": {"name": "r²SCAN+rVV10", "program": "dft", "known_error": "In our tests on 74 crystals, 83 quadrupole couplings of various elements lay typically 10% from the measured ones, and within 25% four times in five, though small ones can be far off."}, "notes": ["The gradients are for atoms at rest. Vzz is the tensor's principal value of largest size. A coupling is the size of eQVzz/h, for the isotope's tabulated quadrupole moment Q (Stone, IAEA, INDC(NDS)-0833, 2021). A site's number counts its element's sites in the structure's order.", "Our tests had no ²H, and no ¹⁴N in a molecule. Where water or a CH₃, NH₃ or NH₄ group turns, a measured coupling is an average, and can be far smaller.", "The remaining notes are on the crystal's structure and ground state.", "In a crystal of molecules, the gap in r²SCAN+rVV10 was typically 35 to 45% narrower than by G₀W₀ in our tests."], "values": {"sites": {"N1": {"Vzz_1e21_V_per_m2": -12.0, "asymmetry": 0.04, "isotope": "14N", "quadrupole_coupling_size_MHz": 5.92, "highest_NQR_line_MHz": 4.5}, "N2": {"Vzz_1e21_V_per_m2": -7.18, "asymmetry": 0.22, "isotope": "14N", "quadrupole_coupling_size_MHz": 3.55, "highest_NQR_line_MHz": 2.85}, "N3": {"Vzz_1e21_V_per_m2": -10.8, "asymmetry": 0.09, "isotope": "14N", "quadrupole_coupling_size_MHz": 5.35, "highest_NQR_line_MHz": 4.13}, "H1": {"Vzz_1e21_V_per_m2": 2.88, "asymmetry": 0.07, "isotope": "2H", "quadrupole_coupling_size_MHz": 0.199, "highest_NQR_line_MHz": 0.153}, "H2": {"Vzz_1e21_V_per_m2": 2.65, "asymmetry": 0.04, "isotope": "2H", "quadrupole_coupling_size_MHz": 0.183, "highest_NQR_line_MHz": 0.139}, "H3": {"Vzz_1e21_V_per_m2": 2.92, "asymmetry": 0.06, "isotope": "2H", "quadrupole_coupling_size_MHz": 0.202, "highest_NQR_line_MHz": 0.154}, "H4": {"Vzz_1e21_V_per_m2": 2.75, "asymmetry": 0.07, "isotope": "2H", "quadrupole_coupling_size_MHz": 0.19, "highest_NQR_line_MHz": 0.146}, "H5": {"Vzz_1e21_V_per_m2": 2.6, "asymmetry": 0.1, "isotope": "2H", "quadrupole_coupling_size_MHz": 0.18, "highest_NQR_line_MHz": 0.139}, "H6": {"Vzz_1e21_V_per_m2": 2.63, "asymmetry": 0.06, "isotope": "2H", "quadrupole_coupling_size_MHz": 0.182, "highest_NQR_line_MHz": 0.139}, "H7": {"Vzz_1e21_V_per_m2": 2.68, "asymmetry": 0.06, "isotope": "2H", "quadrupole_coupling_size_MHz": 0.185, "highest_NQR_line_MHz": 0.142}, "H8": {"Vzz_1e21_V_per_m2": 2.91, "asymmetry": 0.06, "isotope": "2H", "quadrupole_coupling_size_MHz": 0.201, "highest_NQR_line_MHz": 0.154}, "H9": {"Vzz_1e21_V_per_m2": 2.74, "asymmetry": 0.05, "isotope": "2H", "quadrupole_coupling_size_MHz": 0.189, "highest_NQR_line_MHz": 0.144}, "H10": {"Vzz_1e21_V_per_m2": 2.74, "asymmetry": 0.08, "isotope": "2H", "quadrupole_coupling_size_MHz": 0.189, "highest_NQR_line_MHz": 0.146}, "H11": {"Vzz_1e21_V_per_m2": 2.75, "asymmetry": 0.06, "isotope": "2H", "quadrupole_coupling_size_MHz": 0.19, "highest_NQR_line_MHz": 0.146}, "H12": {"Vzz_1e21_V_per_m2": 2.67, "asymmetry": 0.06, "isotope": "2H", "quadrupole_coupling_size_MHz": 0.185, "highest_NQR_line_MHz": 0.141}, "H13": {"Vzz_1e21_V_per_m2": 2.77, "asymmetry": 0.07, "isotope": "2H", "quadrupole_coupling_size_MHz": 0.191, "highest_NQR_line_MHz": 0.147}, "H14": {"Vzz_1e21_V_per_m2": 2.78, "asymmetry": 0.08, "isotope": "2H", "quadrupole_coupling_size_MHz": 0.192, "highest_NQR_line_MHz": 0.148}, "H15": {"Vzz_1e21_V_per_m2": 2.46, "asymmetry": 0.04, "isotope": "2H", "quadrupole_coupling_size_MHz": 0.17, "highest_NQR_line_MHz": 0.129}, "H16": {"Vzz_1e21_V_per_m2": 2.49, "asymmetry": 0.05, "isotope": "2H", "quadrupole_coupling_size_MHz": 0.172, "highest_NQR_line_MHz": 0.131}, "H17": {"Vzz_1e21_V_per_m2": 2.58, "asymmetry": 0.07, "isotope": "2H", "quadrupole_coupling_size_MHz": 0.178, "highest_NQR_line_MHz": 0.137}, "H18": {"Vzz_1e21_V_per_m2": 2.88, "asymmetry": 0.06, "isotope": "2H", "quadrupole_coupling_size_MHz": 0.199, "highest_NQR_line_MHz": 0.152}, "H19": {"Vzz_1e21_V_per_m2": 2.89, "asymmetry": 0.06, "isotope": "2H", "quadrupole_coupling_size_MHz": 0.2, "highest_NQR_line_MHz": 0.153}, "H20": {"Vzz_1e21_V_per_m2": 2.92, "asymmetry": 0.06, "isotope": "2H", "quadrupole_coupling_size_MHz": 0.202, "highest_NQR_line_MHz": 0.154}, "Al": {"Vzz_1e21_V_per_m2": 5.11, "asymmetry": 0.38, "Vzz_axis": "towards a neighbouring N", "isotope": "27Al", "quadrupole_coupling_size_MHz": 18.1, "highest_NQR_line_MHz": 5.29}, "C1": {"Vzz_1e21_V_per_m2": -4.87, "asymmetry": 0.72}, "C2": {"Vzz_1e21_V_per_m2": -2.16, "asymmetry": 0.14}, "C3": {"Vzz_1e21_V_per_m2": -2.19, "asymmetry": 0.64}, "C4": {"Vzz_1e21_V_per_m2": 3.1, "asymmetry": 0.04}, "C5": {"Vzz_1e21_V_per_m2": -2.4, "asymmetry": 0.76}, "C6": {"Vzz_1e21_V_per_m2": 2.34, "asymmetry": 0.23}, "C7": {"Vzz_1e21_V_per_m2": 2.35, "asymmetry": 0.2}, "C8": {"Vzz_1e21_V_per_m2": -2.12, "asymmetry": 0.08}}}, "structure": {"cell": {"a": 6.503, "b": 8.953, "c": 9.583, "alpha": 78.19, "beta": 73.26, "gamma": 74.94}, "sites": [["N", "2i", 0.0029, 0.4279, 0.3321], ["N", "2i", 0.0352, 0.3064, 0.1126], ["N", "2i", 0.1251, 0.1505, 0.3342], ["H", "2i", 0.0556, 0.8034, 0.2058], ["H", "2i", 0.114, 0.2719, 0.5015], ["H", "2i", 0.1289, 0.0597, 0.8861], ["H", "2i", 0.1876, 0.8036, 0.9296], ["H", "2i", 0.2024, 0.4681, 0.128], ["H", "2i", 0.174, 0.0644, 0.1385], ["H", "2i", 0.2116, 0.5531, 0.4617], ["H", "2i", 0.2274, 0.1511, 0.7083], ["H", "2i", 0.2298, 0.7875, 0.7413], ["H", "2i", 0.2105, 0.9944, 0.5127], ["H", "2i", 0.2431, 0.9083, 0.3553], ["H", "2i", 0.3051, 0.6452, 0.5721], ["H", "2i", 0.3067, 0.6198, 0.8664], ["H", "2i", 0.319, 0.4409, 0.609], ["H", "2i", 0.3204, 0.3057, 0.3359], ["H", "2i", 0.3531, 0.1894, 0.1301], ["H", "2i", 0.4384, 0.0146, 0.3576], ["H", "2i", 0.4346, 0.7916, 0.1175], ["H", "2i", 0.4402, 0.6178, 0.2412], ["H", "2i", 0.5165, 0.387, 0.9469], ["Al", "2i", 0.162, 0.3413, 0.8923], ["C", "2i", 0.0319, 0.4531, 0.1742], ["C", "2i", 0.1087, 0.1713, 0.8136], ["C", "2i", 0.1489, 0.2894, 0.3814], ["C", "2i", 0.1866, 0.7284, 0.8537], ["C", "2i", 0.1843, 0.1697, 0.175], ["C", "2i", 0.2198, 0.5534, 0.574], ["C", "2i", 0.2624, 0.0101, 0.3927], ["C", "2i", 0.4789, 0.3312, 0.8685]], "relaxed_in": "r²SCAN+rVV10", "starting_structure": "a measured one from the Crystallography Open Database"}, "ground_state": {"method": "r²SCAN+rVV10", "program": "dft", "energy_above_hull_meV_per_atom": 210, "magnetic_order": "none"}, "notes_on_the_results": {"notes": ["By Löwdin's projections, Al's p orbital along the axis of Vzz holds 0.33 electrons, and the two across it 0.49 each on average. These counts move charge from anions to cations, so they compare only between sites with like neighbours, and to about 0.03 electron. In our tests an imbalance of under 0.2 electron followed the gradient poorly.", "The remaining notes are on the crystal's structure and ground state.", "Its volume ends 5% smaller than in the measured structure from which it began. The calculation leaves out thermal and zero-point expansion."]}, "run_times": {"this_property": ["r²SCAN+rVV10 single point with electric field gradients (64 atoms, 96 k-points): 23 s on 16 vCPUs (AMD EPYC).", "r²SCAN+rVV10 single point (64 atoms, 96 k-points): 31 s on 16 vCPUs (AMD EPYC).", "Together these used 14 vCPU-minutes."]}}